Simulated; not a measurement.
{"formula": "CaHfNi2Al4", "space_group": "Amm2", "property": "orbital make-up of the electronic states", "method": {"name": "r²SCAN, with Löwdin's projections of the states", "program": "our DFT code", "known_error": "In our tests on 61 crystals, our DFT code and VASP agreed within 0.05 eV on a centre and 1 point on a share nine times in ten, but another choice of orbitals often changes a share by 10 to 60% of itself, and typically moves a centre by 0.1 eV, or by 0.3 for an early metal's d and 0.7 for a metal's p."}, "notes": ["Our DFT code projects the states on free atoms' orbitals, made orthogonal by Löwdin's method, and our own script averages over energy, so counts and shares are approximate.", "A shell's centre is the mean energy of the middle 80% of its filled states, over all its element's atoms, and its marks are the means around their 10% and 90% points. Its count includes its share of the bonds, so a formally empty shell has one too.", "Energies are from the Fermi level, and states are counted down to −12 eV, or −17 for Hf 5d and Al 3p. A shell may have gaps between its marks, so its centre is a mean and needn't be a level. Weight in a distant band can pull a mark far out, and the centre too.", "Densities of states are of both spins, and are converged to about 5%, except beside narrow peaks and in dips. Those at the Fermi level are averaged over about 0.1 eV, so beside a steep edge they take in its tail.", "The rest of the states lies in shells that aren't named, such as most elements' outer s, or in no orbital, as between the atoms. Most metals' empty p shells aren't projected on, so their neighbours' counts and shares take in part of that weight.", "The empty d shell of Ca is projected on for the shares, and not for the counts.", "The d shell of Ca is wide enough to take in part of the neighbours' states, so its weight at the Fermi level can be too high.", "These states are calculated without spin–orbit coupling, which would split Hf 5d."], "values": {"filled_shells": {"Hf 5d": {"electrons_per_atom": 3.1, "centre_eV": -2.14, "lower_mark_eV": -5.5, "upper_mark_eV": -0.3}, "Ni 3d": {"electrons_per_atom": 8.9, "centre_eV": -2.21, "lower_mark_eV": -3.3, "upper_mark_eV": -1.2}, "Al 3p": {"electrons_per_atom": 2.5, "centre_eV": -2.99, "lower_mark_eV": -6.6, "upper_mark_eV": -0.6}}, "states_at_the_fermi_level_per_eV_per_atom": 0.45, "mean_states_per_eV_per_atom_in_ranges_from_the_fermi_level": {"−1.5 to 0 eV": 0.64, "−0.3 to 0 eV": 0.55, "0 to 0.3 eV": 0.35, "0 to 1.5 eV": 0.39}, "shares_at_the_fermi_level_percent": {"Al 3p": 34, "Hf 5d": 28, "Ni 3d": 18, "Ca 3d": 10, "the rest": 11}, "states_at_the_fermi_level_per_eV_per_atom_of_its_element": {"Ca 3d": 0.35, "Hf 5d": 1.01, "Ni 3d": 0.32, "Al 3p": 0.3}}, "structure": {"cell": {"a": 6.771, "b": 3.996, "c": 9.761}, "sites": [["Ca", "2a", 0, 0, 0], ["Hf", "2b", 0.5, 0, 0.1267], ["Ni", "2a", 0, 0, 0.2769], ["Ni", "2b", 0.5, 0, 0.8521], ["Al", "4c", 0.2037, 0, 0.715], ["Al", "4c", 0.3085, 0, 0.4104]], "relaxed_in": "r²SCAN", "starting_structure": "a calculated one from the Open Quantum Materials Database"}, "ground_state": {"method": "r²SCAN", "program": "our DFT code", "energy_above_hull_meV_per_atom": 61, "magnetic_order": "none"}, "notes_on_the_results": {"notes": ["Within 1.5 eV of the Fermi level the density of states, per eV and atom and averaged over about 0.1 eV, is highest (0.94) at the lower end of that range. Within 1.5 eV of the Fermi level it is lowest (0.23) at +0.60 eV."]}, "run_times": {"this_property": ["Our DFT code, r²SCAN single point with density of states, 2 runs (8 atoms, 600 k-points, 3,240-point k-mesh for the density of states): 36 to 57 s each on 16 vCPUs (AMD EPYC).", "Of these, the runs added for the analysis of the shells (methods run: r²SCAN) used 9.6 vCPU-minutes.", "Of these, the runs added for the analysis of the Fermi level (methods run: r²SCAN) used 15 vCPU-minutes.", "A calculation may also rest on runs that weren't added for it."]}}